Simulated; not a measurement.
{"formula": "BaCu2O2", "space_group": "I4_1/amd", "property": "electronic permittivity and Born charges", "method": {"name": "HSE06 perturbation theory, with the ions held, on the structure from r²SCAN", "program": "dft", "known_error": "In our tests of HSE06 on 19 crystals without moments, the electronic permittivity was typically 2% from the measured one, and at worst 35% too low."}, "notes": ["The indices and the reflectance, at normal incidence, hold well below the gap and above the vibrations, and the polarisability is by Clausius and Mossotti's relation. A single permittivity is a mean over directions, and the single index and the reflectance follow from the mean electronic permittivity. The principal indices are listed lowest first, and the birefringence is their spread.", "Tensors have x along a and y in the plane of a and b, and a Born tensor is that of the atom at its site's listed position, with a row for each direction of the field.", "The structure's stability wasn't tested in HSE06.", "The remaining notes are on the crystal's structure and ground state.", "r²SCAN puts Cu's and Ag's filled d levels too high, so such a compound's gap is typically 0.8 to 1.5 eV too narrow, and can close."], "structure": {"origin_choice": 2, "cell": {"a": 5.729, "c": 10.034}, "sites": [["Ba", "4a", 0, 0.75, 0.125], ["Cu", "8d", 0, 0, 0.5], ["O", "8e", 0, 0.25, 0.1372]], "relaxed_in": "r²SCAN", "starting_structure": "a measured one from the Crystallography Open Database"}, "values": {"electronic_permittivity": 4.73, "refractive_index": 2.18, "principal_refractive_indices": [2.163, 2.182, 2.182], "birefringence": 0.019, "reflectance_below_the_gap": 0.137, "electronic_polarisability_Å3_per_formula_unit": 10.9, "electronic_permittivity_tensor": [[4.76, 0, 0], [0, 4.76, 0], [0, 0, 4.68]], "born_charges_e": [{"site": "Ba", "mean": 2.97, "tensor": [[2.89, 0, 0], [0, 2.89, 0], [0, 0, 3.13]]}, {"site": "Cu", "mean": 0.49, "tensor": [[-0.17, 0, 0], [0, 1.05, 0.56], [0, 0.41, 0.6]]}, {"site": "O", "mean": -1.98, "tensor": [[-2.09, 0, 0], [0, -1.68, 0], [0, 0, -2.16]]}]}, "ground_state": {"method": "r²SCAN", "program": "dft", "energy_above_hull_meV_per_atom": 0, "magnetic_order": "none"}, "run_times": {"this_property": ["HSE06 single point (10 atoms, 3×3×3 k-mesh): 12 s on 16 vCPUs (AMD EPYC).", "HSE06 DFPT permittivity and Born charges with their ground state (10 atoms, 3×3×3 k-mesh, 4×4×4 k-mesh for the field's response in a reduced basis, 3×3×3 k-mesh for the exact exchange in that response): 11 min on 16 vCPUs (AMD EPYC).", "Together these used 3.1 vCPU-hours."]}}